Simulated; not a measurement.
{"formula": "CdZn4Se5", "space_group": "I-4m2", "property": "point defect", "of": {"defect": "Se vacancy", "site": ["Se", "4f", 0, 0.5, 0.0578]}, "method": {"name": "HSE06 supercell at one k-point, with the atoms held where r²SCAN left them after a search in PBEsol, and corrected for its size", "program": "VASP 6.6.1, with our DFT code for the band gap and the permittivities, and pydefect 0.10.1 for the correction", "known_error": "Seven anion vacancies' levels were 0.5 eV from measured ones on average."}, "notes": ["Charges from +2 to 0 were calculated, in a supercell of 90 atoms whose images lie 12.2 Å apart. There, at one mean-value k-point, away from Γ, VASP relaxed nine defect structures with PBEsol, and then, with r²SCAN, the best at each charge that the defect held. A relaxation stops, often at its first step in the second functional, once it is predicted to gain under 4 meV more in the first or 8 meV in the second, and that gain is counted. One that runs out of steps may have up to 50 meV left. The size correction (after Kumagai and Oba) uses a static permittivity of 9.6 to 9.8 by axis. Of three sites it is on the one that is lowest at a charge of +2, by 0.02 and 0.09 eV in PBEsol. Its other charges were started only there, and on another site its levels may differ.", "The remaining notes are on the crystal's structure and ground state.", "The gap in r²SCAN is typically 20 to 30% too narrow, by our tests."], "caution": "Some of these results are doubtful; see the notes after them.", "values": {"host_band_gap_eV": 2.11, "stable_charges": [2, 0], "further_charges_may_be_stable": true, "transition_levels": [{"charges": "+2/0", "above_valence_band_eV": 0.98, "below_conduction_band_eV": 1.13}]}, "structure": {"cell": {"a": 4.057, "c": 28.986}, "sites": [["Cd", "2a", 0, 0, 0], ["Zn", "4e", 0, 0, 0.2019], ["Zn", "4e", 0, 0, 0.3944], ["Se", "2c", 0, 0.5, 0.25], ["Se", "4f", 0, 0.5, 0.0578], ["Se", "4f", 0, 0.5, 0.6537]], "relaxed_in": "r²SCAN", "starting_structure": "a calculated one from the Materials Project"}, "ground_state": {"method": "r²SCAN", "program": "our DFT code", "energy_above_hull_meV_per_atom": 9, "magnetic_order": "none"}, "notes_on_the_results": {"notes": ["VASP then ran HSE06 on three of the defect's structures and on the perfect cell, with the atoms held. Those are the states that were stable in r²SCAN or might become so, and the hybrid hasn't tested any other charge. The valence-band top is the perfect cell's highest level, moved by r²SCAN's step from its k-point to the true top, and the gap of 2.1 eV is HSE06's by our DFT code.", "As the Fermi level rises through the gap, the defect's charge goes from +2 to 0. (+2/0) lies 0.98 eV above the valence-band top and 1.13 eV below the conduction-band bottom. It takes more than one electron at once (negative U), and there the charge +1 lies 0.34 eV higher. No negative state was found to be stable in the gap.", "Counting from the valence-band top, the study from r²SCAN's energies, in the same gap, has (+2/0) at 0.87 eV.", "At a charge of +2, its 2 nearest Zn (at first 2.46 Å away) move about 0.6 Å outwards, and its 2 nearest Cd (at first 2.63 Å away) move about 0.6 Å outwards. At a charge of 0, its 2 nearest Zn (at first 2.46 Å away) move about 0.35 Å outwards, and its 2 nearest Cd (at first 2.63 Å away) move about 0.7 Å inwards.", "No run was made at a negative charge, since the search stops where PBEsol shows no level of the defect's own for more electrons, so such a state isn't ruled out.", "The remaining notes are on the crystal's structure and ground state.", "Learned potentials relaxed some other structures of this formula and put them higher, and DFT didn't calculate them, so one may still be lower."]}, "run_times": {"this_property": ["Our DFT code, r²SCAN single point (10 atoms, 49 k-points): 10 s on 4 vCPUs (AMD EPYC).", "Our DFT code, HSE06 single point with band energies (10 atoms, 49 k-points, bands at 1 k-point): 58 s on 16 vCPUs (AMD EPYC).", "Our DFT code, r²SCAN single point with band energies (10 atoms, 81 k-points, bands at 4 k-points): 14 s on 4 vCPUs (AMD EPYC).", "Our DFT code, r²SCAN DFPT Γ-point phonons, permittivity and Born charges with their ground state (10 atoms, 81 k-points, 200-point k-mesh for the density and further k-points of its own for the field's response): 99 s on 16 vCPUs (AMD EPYC).", "pydefect, finite-size charge corrections, 10 runs: 2 to 3 s each on 4 vCPUs, summing to 23 s.", "Its runs, timed or not, include those on the perfect crystal, and the semilocal search for the defect's structures."]}}